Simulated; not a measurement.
{"formula": "Ag2ReCl6", "space_group": "R-3", "property": "refractive index and optical absorption", "method": {"name": "r²SCAN+rVV10 by independent particles, moved to HSE06's gap, without excitons, local fields, phonons or spin–orbit coupling", "program": "dft", "known_error": "We have no test on magnets, and in our tests on 54 other crystals with direct gaps over 1.2 eV, it missed the refractive index measured below the gap by 3% on average."}, "notes": ["In a magnet one shift for all transitions is crude, and those within an ion's own shell, which colour many such crystals, are missing. Its magnetic order, with its orbitals, has less symmetry than the given structure, and so adds to any difference between polarisations. Domains, or warmth, would average that part out. Local fields would lower the index and the absorption most for light polarised perpendicular to its layers. In our tests on four layered semiconductors, that index less the one within the layers was 0.2 to 0.6 too high, so a large birefringence may be half the real one, and a small one many times too small or of the wrong sign. If p, d or f levels of Re form a band edge, spin–orbit coupling mixes them, which can brighten a weak or forbidden transition, though not one that parity forbids, and can shrink the spread between polarisations.", "Spin–orbit coupling, which is left out, may change the gap and this spectrum.", "The onsets share the error of HSE06's gap. In our one test on a magnet of a 4d or 5d metal HSE06's gap was about 2 eV wider than the measured one, and in 44 magnetic insulators of 3d metals it missed by 0.7 eV on average.", "The remaining notes are on the crystal's structure and ground state.", "Without a U, the gap in r²SCAN+rVV10 of a compound with moments on an open d shell can be several times too narrow.", "With spin–orbit coupling a gap in r²SCAN+rVV10 is usually too narrow, so it needn't be nearer the real one than the gap without.", "The magnetic orders were compared without spin–orbit coupling, which is strong on Re, and can change which is lowest.", "r²SCAN+rVV10 can choose the wrong magnetic order, or give one to a crystal that really has none."], "caution": "Some of these results are doubtful; see the notes after them.", "values": {"refractive_index_at_long_wavelengths": 2.13, "electronic_permittivity": 4.53, "refractive_index_at_589_nm": 2.25, "refractive_index_at_589_nm_by_polarisation": {"across c": 2.27, "along c": 2.2}, "birefringence_at_long_wavelengths": 0.066, "birefringence_at_589_nm": 0.092, "abbe_number": null, "onset_of_direct_absorption_at_1_per_μm_eV": 2.78, "onset_above_band_gap_eV": 0.25, "onset_of_direct_absorption_at_10_per_μm_eV": 2.98, "direct_absorption_at_589_nm_per_μm": 0, "efficiency_of_an_ideal_solar_cell_0.5_μm_thick_by_direct_absorption_percent": 6.9}, "structure": {"cell": {"a": 6.497, "c": 16.615}, "sites": [["Ag", "6c", 0, 0, 0.2372], ["Re", "3a", 0, 0, 0], ["Cl", "18f", 0.0142, 0.399, 0.7485]], "relaxed_in": "r²SCAN+rVV10", "starting_structure": "a measured one from the Crystallography Open Database"}, "ground_state": {"method": "r²SCAN+rVV10", "program": "dft", "energy_above_hull_meV_per_atom": 0, "magnetic_order": "antiferromagnetic"}, "notes_on_the_results": {"notes": ["Every transition is moved up by 1.07 eV, which makes the least direct gap 2.69 eV, as in HSE06. The band gap in HSE06 is 2.53 eV, and without phonons nothing is absorbed between the two.", "The transition across r²SCAN+rVV10's least direct gap is weak: its Kane energy 2|p|²/m is 0.03 eV, as a mean over polarisations. No transition at that point up to 3.0 eV higher has a mean Kane energy of 1 eV.", "Some polarisation reaches 1 per μm at 2.74 eV, and at 2.85 eV all of them do, a spread of 0.11 eV. By axis, it is first reached at 2.79 eV across c and 2.77 eV along c.", "Up to 10 eV, the mean ε₂, smoothed, has 5 peaks, of which the lowest in energy and the most prominent are 2.5 at 3.1 eV, 3.4 at 3.9 eV, 4.0 at 7.2 eV and 6.0 at 9.2 eV.", "The mean index rises by 0.1425 from 656 to 486 nm, for an Abbe number of 8.8, which doesn't count, since the crystal absorbs at or near those wavelengths.", "Sunlight (AM1.5G) offers 5.8 mA/cm² above the band gap of 2.53 eV, of which a film 500 nm thick on a mirror, with no reflection at its front, absorbs 3.4 by direct transitions. With only the radiative loss of a perfect absorber with that gap, a film's efficiency would be 6.9%.", "The order of its spins splits polarisations that the given structure makes alike, so the spread of the onsets is unsure, and the birefringence may owe something to that order.", "The remaining notes are on the crystal's structure and ground state.", "The crystal's relaxation moved far from the starting structure.", "In its magnetic order, a distortion strains the crystal by up to 0.4% and shifts atoms by up to 0.02 Å, which is averaged out in the structure that is given."]}, "run_times": {"this_property": ["HSE06 single point with band energies (18 atoms, 18 k-points, bands at 6 k-points, spin-polarised): 45 s on 16 vCPUs (AMD EPYC).", "r²SCAN+rVV10 single point with independent-particle optics, 2 runs (18 atoms, 108 k-points, spin-polarised): 50 s (1 k-point for the optics, 41 empty bands) and 21 min (86 empty bands) on 16 vCPUs (AMD EPYC).", "Together these used 6.0 vCPU-hours."]}}